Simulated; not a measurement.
{"title": "AsH₂C(CH₃)₃(g) → AsHC(CH₃)₃* + H*, at two bonded surface atoms (bare Al and bare Sb) on AlSb(110)", "sort": "dissociative adsorption", "process": "epitaxy on AlSb from the vapour, or its doping, pretreatment or contamination", "equation": "AsH₂C(CH₃)₃(g) → AsHC(CH₃)₃* + H*", "surface": "AlSb(110): unreconstructed, and the face of cleavage rather than the usual one of growth. It is clean. The site is two bonded surface atoms (Al and Sb), which are bare. In the equation, * marks a group on the surface.", "molecules": ["tert-butylarsine"], "series": [{"series": "dissociative adsorption, as the crystal changes (reaction: AsH₂C(CH₃)₃(g) → AsHC(CH₃)₃* + H*; face: (110); cover of the other sites: none; site: two bonded surface atoms)", "what_changes": "the crystal", "here": "AlSb, at two bonded surface atoms (bare Al and bare Sb)"}, {"series": "dissociative adsorption, as the reaction changes (crystal: AlSb; face: (110); cover of the other sites: none; at two bonded surface atoms (bare Al and bare Sb))", "what_changes": "the reaction", "here": "AsH₂C(CH₃)₃(g) → AsHC(CH₃)₃* + H*"}], "method": {"slab": "The slab has 5 atomic layers, and was built at the bulk's r²SCAN+rVV10 lattice constants. Its lowest layer is held, as is the underside's ending of H. The top's reconstruction and cover were chosen, and weren't tested against others. For this record DFT relaxed all but the 24 held atoms of the slab's 72 (Al₃₀Sb₃₀H₁₂), in a periodic cell of 13.06 by 12.32 Å at 90° (1.61 nm²) that is 27.5 Å high.", "dft": "Plane-wave PAW DFT in our DFT code, with a cutoff of 510 eV (around which the plane waves fade out), a 2×2 mesh of k-points shifted from Γ by 0.5 and 0.5 of a step, Gaussian smearing of 0.02 eV and a dipole correction. Each gas is one molecule in a box, at the same cutoff. Structures were converged on r²SCAN+rVV10's own forces, to 0.03 eV/Å unless a doubt says otherwise, by our optimiser, in which a learned potential only chooses the next point. Each energy is then a single point with a search for lower electronic states, magnetic ones included. The values in HSE06-D3(BJ), rev-vdW-DF2, RPBE and ωB97M-V are such single points on r²SCAN+rVV10's structures, and not those methods' own minima or saddles. RPBE has no dispersion term, so can put a state that dispersion binds, as it does a large adsorbed molecule, far too high.", "search": "Paths were searched with the potential PET-MAD (PET-MAD-S 1.6, learned from r²SCAN without spin), with D3(BJ) added. From 2 choices of reacting atoms it relaxed 112 poses with the bonds half made, tried to climb from 16 of them to saddles, and drove the bonds from 10 other starts, and found 18 paths, repeats included. The choices were of these sorts: AsHC(CH₃)₃ goes to the Al atom and H to the Sb atom; AsHC(CH₃)₃ goes to the Sb atom and H to the Al atom. 3 of the lowest paths were then tried in DFT. The record gives one that runs downhill from the gas if there is one, and otherwise the lowest, preferring those without side reactions. Each saddle has a negative curvature in DFT, and was followed down on both sides. A lower path, or another reaction altogether, may exist. Any barrier between the gas and the path's start wasn't searched for in DFT.", "zero_point_terms": "They are harmonic, from the vibrations of 10 atoms at and around the reacting bonds, with all the others held. Each is for r²SCAN+rVV10's own states, and needn't suit a method whose value is between others. None is given for a value whose free molecule isn't wholly among those atoms.", "warnings": "The optimiser's points go through the program's interface for dynamics, which can warn of a trajectory's energy whenever the search jumps to an unrelated structure. A real change of electronic state at a given structure shows against its single point, and is then listed as a doubt."}, "known_errors": ["This sort of step missed our check against measurements. Against 3 measured activation energies of hydrides' and HCl's sticking on Si(001) and Ge(001), with zero-point terms added and the lowest of our mechanisms for each, r²SCAN+rVV10 was off by 0.33 eV on average (98% of their mean size), and too low in each. On the same structures the error was 0.26 eV (77%) in HSE06-D3(BJ), 0.21 eV (62%) in rev-vdW-DF2, 0.19 eV (57%) in RPBE. An apparent activation energy of sticking is only a rough measure of the saddle's energy from the gas.", "In 94 random steps of this kind, a second search with two to four times the tries found a path more than 0.1 eV lower, or one with no barrier, in 6, where barriers averaged 1.0 eV. Six slower ones hadn't ended, and neither search can find a mechanism that wasn't among its routes.", "On our structures, mostly of non-metals, VASP's single points repeated 133 of r²SCAN+rVV10's barriers to 0.008 eV on average (1% of their mean size), and 159 reaction energies to 0.012 eV (1%). A finer k-mesh moved such values by under 0.01 eV on average (under 1%), and by 0.17 eV at most.", "Energies are electronic ones, extrapolated to no smearing, with no zero-point, thermal or entropy terms and no spin–orbit coupling. They hold for this slab and coverage, and the slab's size wasn't varied for this case."], "reacting_bonds": {"site_and_mechanism": "AsHC(CH₃)₃ goes to the Al atom and H to the Sb atom", "bonds_to_form": ["As73–Al8", "H87–Sb4"], "bonds_to_break": ["As73–H87"]}, "outcome": "One saddle was found on the path.", "values": [{"quantity": "barrier", "definition": "The energy of the saddle less that of the adsorbed complex. The path itself starts 0.13 eV above the latter, and no barrier between those two was calculated.", "eV": {"r²SCAN+rVV10": 1.26, "HSE06-D3(BJ)": 1.34, "rev-vdW-DF2": 1.18, "RPBE": 1.19, "ωB97M-V": 1.58}, "agreement": "The slab's 4 methods with dispersion span 0.40 eV, or 32% of r²SCAN+rVV10's value.", "zero_point_term_to_add_eV": {"r²SCAN+rVV10": -0.11}}, {"quantity": "saddle's energy from the gas", "definition": "The energy of the saddle less that of the reactants apart. It's negative where the saddle lies below the gas's level.", "eV": {"r²SCAN+rVV10": 0.11, "HSE06-D3(BJ)": -0.08, "rev-vdW-DF2": 0.21, "RPBE": 0.91, "ωB97M-V": 0.37}, "agreement": "The slab's 4 methods with dispersion disagree on the sign, and span 0.45 eV, or 409% of r²SCAN+rVV10's value. RPBE, without dispersion, has the same sign as r²SCAN+rVV10."}, {"quantity": "reverse barrier", "definition": "The energy of the saddle less that of the path's end.", "eV": {"r²SCAN+rVV10": 0.69, "HSE06-D3(BJ)": 0.75, "rev-vdW-DF2": 0.69, "RPBE": 0.68, "ωB97M-V": 1.03}, "agreement": "The slab's 4 methods with dispersion span 0.34 eV, or 49% of r²SCAN+rVV10's value.", "zero_point_term_to_add_eV": {"r²SCAN+rVV10": -0.06}}, {"quantity": "adsorption energy", "definition": "The energy of the adsorbed complex less that of the reactants apart. It's negative where the gas binds, before it reacts. Only places near the reacting sites were searched.", "eV": {"r²SCAN+rVV10": -1.15, "HSE06-D3(BJ)": -1.42, "rev-vdW-DF2": -0.97, "RPBE": -0.28, "ωB97M-V": -1.21}, "agreement": "The slab's 4 methods with dispersion agree on the sign, and span 0.45 eV, or 39% of r²SCAN+rVV10's value. RPBE, without dispersion, has the same sign as r²SCAN+rVV10."}, {"quantity": "reaction energy", "definition": "The energy of the path's end less that of the reactants apart. It's negative where the step releases energy. The product is the minimum in which this path ends, and may not be the lowest.", "eV": {"r²SCAN+rVV10": -0.58, "HSE06-D3(BJ)": -0.83, "rev-vdW-DF2": -0.48, "RPBE": 0.23, "ωB97M-V": -0.65}, "agreement": "The slab's 4 methods with dispersion agree on the sign, and span 0.35 eV, or 60% of r²SCAN+rVV10's value. RPBE, without dispersion, has the opposite sign to r²SCAN+rVV10."}, {"quantity": "reaction energy to the lowest product found", "definition": "The same equation's energy, to the lowest product of a separate search over sites and conformers, which a learned potential proposed and DFT relaxed. No path to that product was calculated. This case's series take this value. Its route or site, before it relaxed: AsHC(CH₃)₃ goes to the Sb atom and H to the Al atom. In it Sb4 is bonded to Al7, Al16, As73 and Al8; Al8 is bonded to H87, Sb5, Sb20 and Sb4; As73 is bonded to H88, C74, Sb4 and Al1; H87 is bonded to Al8.", "eV": {"r²SCAN+rVV10": -1.03, "HSE06-D3(BJ)": -1.28, "rev-vdW-DF2": -0.96, "RPBE": -0.16, "ωB97M-V": -1.02}, "agreement": "The slab's 4 methods with dispersion agree on the sign, and span 0.32 eV, or 31% of r²SCAN+rVV10's value. RPBE, without dispersion, has the same sign as r²SCAN+rVV10."}], "rate_constants": {"about": "log₁₀ of rates in s⁻¹ over one saddle at one site, by harmonic transition-state theory. Each takes its method's energies, and r²SCAN+rVV10's quantum vibrations of the atoms that the zero-point terms cover, with those under 50 cm⁻¹ raised to that. The spread is that of the methods with dispersion. It isn't the whole error, since tunnelling, other paths, anharmonic motion and the other atoms' entropy are left out. None is given where a barrier is too low for the theory, or from a molecule that the method binds by under 3kT. They haven't been checked against measurements, and aren't rates of growth or etching.", "tables": [{"of": "From the adsorbed complex over the saddle. The molecule can desorb instead, so this doesn't rank gases by how readily they react.", "rates": [{"celsius": 400, "log10_per_second": {"r²SCAN+rVV10": 4.1, "HSE06-D3(BJ)": 3.5, "rev-vdW-DF2": 4.7, "RPBE": 4.7, "ωB97M-V": 1.7}, "spread_in_decades": 3.0}, {"celsius": 550, "log10_per_second": {"r²SCAN+rVV10": 5.7, "HSE06-D3(BJ)": 5.3, "rev-vdW-DF2": 6.2, "RPBE": 6.2, "ωB97M-V": 3.8}, "spread_in_decades": 2.4}, {"celsius": 700, "log10_per_second": {"r²SCAN+rVV10": 6.9, "HSE06-D3(BJ)": 6.5, "rev-vdW-DF2": 7.3, "RPBE": 7.3, "ωB97M-V": 5.2}, "spread_in_decades": 2.1}]}, {"of": "Backwards from the path's end over the saddle.", "rates": [{"celsius": 400, "log10_per_second": {"r²SCAN+rVV10": 7.8, "HSE06-D3(BJ)": 7.4, "rev-vdW-DF2": 7.8, "RPBE": 7.9, "ωB97M-V": 5.3}, "spread_in_decades": 2.5}, {"celsius": 550, "log10_per_second": {"r²SCAN+rVV10": 8.7, "HSE06-D3(BJ)": 8.3, "rev-vdW-DF2": 8.7, "RPBE": 8.8, "ωB97M-V": 6.7}, "spread_in_decades": 2.0}, {"celsius": 700, "log10_per_second": {"r²SCAN+rVV10": 9.3, "HSE06-D3(BJ)": 9.0, "rev-vdW-DF2": 9.3, "RPBE": 9.4, "ωB97M-V": 7.6}, "spread_in_decades": 1.7}]}]}, "states": {"about": "All of these are r²SCAN+rVV10's, unless a key names another method. An atom's number is its place in the cell, and a bonded neighbour is any atom within about 1.3 times the sum of the covalent radii, which at a saddle can be a mere contact. Energies count from the surface before the step, with any arriving gas far away. An imaginary wavenumber is from DFT's curvature along a direction that the optimiser's model gave, so its size is a lower limit. Stiff vibrations are the harmonic ones above 1300 cm⁻¹, of the atoms around the reacting bonds alone. A slab's gap and edges are those of the whole thin slab at its k-points, surface states and underside included, so they aren't the material's own. Those points omit Γ, so they can overstate even the slab's gap, and serve only to compare states. Where a molecule has no bound empty level, its LUMO is a state of its box. The dipole is the whole cell's, and is positive where its positive end is on top.", "in_order": [{"state": "the surface before the step", "is": "a minimum", "bonded_neighbours_Å": {"Sb4": "Al7 2.64, Al8 2.64, Al16 2.68", "Al8": "Sb20 2.63, Sb5 2.64, Sb4 2.64"}, "bader_charges_e": {"Sb4": -1.59, "Al8": 1.65}, "gap_eV": {"r²SCAN+rVV10": 1.44, "HSE06-D3(BJ)": 1.76}, "band_edges_from_the_vacuum_eV": {"r²SCAN+rVV10": {"highest_filled": -5.35, "lowest_empty": -3.91}, "HSE06-D3(BJ)": {"highest_filled": -5.51, "lowest_empty": -3.74}}, "dipole_e_Å": 0.14}, {"state": "the arriving gas", "is": "a molecule of AsC₄H₁₁", "lengths_Å": {"As73–H87": 1.52}, "stiff_vibrations_per_cm": [2159, 2173], "bonded_neighbours_Å": {"As73": "H88 1.52, H87 1.52, C74 2.01", "H87": "As73 1.52"}, "bader_charges_e": {"As73": 0.73, "H87": -0.27}, "homo_lumo_gap_eV": {"r²SCAN+rVV10": 5.76, "HSE06-D3(BJ)": 5.99}}, {"state": "the adsorbed complex", "is": "a minimum off the path, the lowest that was found with the gas whole, which may lie at another site", "energy_eV": -1.15, "lengths_Å": {"As73–H87": 1.5, "As73–Al8": 2.57, "H88–Sb11": 3.02}, "stiff_vibrations_per_cm": [2204, 2240], "bonded_neighbours_Å": {"Al8": "As73 2.57, Sb20 2.66, Sb4 2.68, Sb5 2.68", "Sb11": "Al3 2.64, Al2 2.64, Al23 2.69", "As73": "H87 1.50, H88 1.51, C74 1.99, Al8 2.57", "H87": "As73 1.50", "H88": "As73 1.51"}, "bader_charges_e": {"Al8": 1.79, "Sb11": -1.62, "As73": 0.49, "H87": -0.22, "H88": -0.21, "sum over the atoms from the gas": -0.04}, "gap_eV": {"r²SCAN+rVV10": 1.46, "HSE06-D3(BJ)": 1.79}, "dipole_e_Å": 0.8}, {"state": "the path's start", "is": "a minimum", "energy_eV": -1.02, "lengths_Å": {"As73–Al8": 2.59, "H87–Sb4": 3.39, "As73–H87": 1.51}}, {"state": "the saddle", "is": "a saddle", "energy_eV": 0.11, "lengths_Å": {"As73–Al8": 2.48, "H87–Sb4": 1.9, "As73–H87": 1.97}, "angles_deg": {"H87–As73–Al8": 79, "As73–H87–Sb4": 118}, "imaginary_wavenumber_per_cm": 583, "stiff_vibrations_per_cm": [2173], "bonded_neighbours_Å": {"Sb4": "H87 1.90, Al7 2.63, Al16 2.66, Al8 2.71", "Al8": "As73 2.48, Sb20 2.64, Sb5 2.68, Sb4 2.71", "As73": "H88 1.52, H87 1.97, C74 2.03, Al8 2.48", "H87": "Sb4 1.90, As73 1.97"}, "bader_charges_e": {"Sb4": -1.31, "Al8": 1.83, "As73": -0.03, "H87": -0.1, "sum over the atoms from the gas": -0.52}, "gap_eV": {"r²SCAN+rVV10": 1.47, "HSE06-D3(BJ)": 1.8}, "dipole_e_Å": 0.45}, {"state": "the path's end", "is": "a minimum", "energy_eV": -0.58, "lengths_Å": {"As73–Al8": 2.45, "H87–Sb4": 1.7, "As73–H87": 3.81}, "stiff_vibrations_per_cm": [1949, 2140], "bonded_neighbours_Å": {"Sb4": "H87 1.70, Al7 2.65, Al16 2.67, Al8 2.76", "Al8": "As73 2.45, Sb5 2.67, Sb20 2.72, Sb4 2.76", "As73": "H88 1.52, C74 2.03, Al8 2.45", "H87": "Sb4 1.70"}, "bader_charges_e": {"Sb4": -0.95, "Al8": 1.81, "As73": -0.18, "H87": -0.27, "sum over the atoms from the gas": -0.91}, "gap_eV": {"r²SCAN+rVV10": 1.5, "HSE06-D3(BJ)": 1.83}, "dipole_e_Å": 0.19}]}, "structures": {"about": "Positions in Å of the reacting groups and the atoms that hold them, with the vacuum along +z. The slab is periodic in its plane, so two bonded atoms may be printed a cell apart. The minima and saddles are r²SCAN+rVV10's.", "the path's start": "Sb4 2.15 4.28 16.31; Sb5 6.52 4.32 16.37; Al7 -0.01 5.58 15.59; Al8 4.34 5.79 15.89; Al16 2.16 3.04 13.97; Sb20 4.35 7.62 13.97; As73 4.02 6.72 18.29; C74 5.17 7.69 19.62; C75 4.77 9.16 19.60; H76 5.44 9.72 20.25; H77 4.84 9.59 18.60; H78 3.75 9.30 19.96; C79 4.93 7.08 20.99; H80 5.51 7.63 21.73; H81 3.88 7.15 21.29; H82 5.23 6.03 21.03; C83 6.62 7.50 19.19; H84 7.28 8.02 19.90; H85 6.91 6.45 19.18; H86 6.81 7.93 18.20; H87 3.83 5.42 19.03; H88 2.67 7.30 18.58", "the saddle": "Sb4 2.19 4.52 16.01; Sb5 6.51 4.34 16.36; Al7 -0.12 5.68 15.55; Al8 4.45 6.01 16.00; Al16 2.19 2.88 13.91; Sb20 4.38 7.66 13.94; As73 3.69 6.31 18.35; C74 4.74 7.37 19.73; C75 4.40 8.84 19.57; H76 4.98 9.43 20.29; H77 4.65 9.21 18.57; H78 3.34 9.04 19.75; C79 4.33 6.87 21.11; H80 4.88 7.42 21.87; H81 3.27 7.01 21.29; H82 4.56 5.81 21.23; C83 6.22 7.11 19.46; H84 6.82 7.63 20.22; H85 6.46 6.05 19.51; H86 6.52 7.50 18.49; H87 2.66 4.72 17.84; H88 2.47 7.19 18.20", "the path's end": "Sb4 2.20 4.61 15.91; Sb5 6.52 4.28 16.39; Al7 -0.20 5.69 15.58; Al8 4.52 6.05 16.29; Al16 2.17 2.95 13.82; Sb20 4.37 7.57 14.05; As73 3.78 6.56 18.57; C74 5.17 7.64 19.59; C75 4.80 9.11 19.56; H76 5.55 9.70 20.10; H77 4.75 9.50 18.54; H78 3.83 9.29 20.03; C79 5.12 7.12 21.03; H80 5.85 7.67 21.64; H81 4.14 7.27 21.47; H82 5.37 6.06 21.08; C83 6.56 7.41 19.01; H84 7.31 7.95 19.61; H85 6.83 6.35 19.02; H86 6.64 7.78 17.98; H87 1.96 3.52 17.19; H88 2.90 7.73 18.13"}, "run_times": ["relaxations with the learned potential PET-MAD and D3(BJ) (72 atoms): 22 s on 8 vCPUs (AMD EPYC).", "search for the step's paths with the learned potential PET-MAD and D3(BJ) (88 atoms): 1,432 s on 16 vCPUs (AMD EPYC).", "r²SCAN+rVV10 relaxation in our DFT code, with the learned potential PET-MAD choosing the steps, 6 runs (72 to 88 atoms): 45 to 198 s each on 16 vCPUs (AMD EPYC, Intel Xeon).", "r²SCAN+rVV10 single point in our DFT code, with a search for lower electronic states, 9 runs (72 to 88 atoms): 102 to 258 s each on 16 vCPUs (AMD EPYC, AMD EPYC 9755, Intel Xeon).", "r²SCAN+rVV10 relaxation of a molecule in our DFT code, with the learned potential PET-MAD choosing the steps (16 atoms): 36 s on 8 vCPUs (AMD EPYC).", "r²SCAN+rVV10 single point of a molecule in our DFT code, with a search for lower electronic states (16 atoms): 24 s on 8 vCPUs (AMD EPYC).", "r²SCAN+rVV10 search for saddles and their ends in our DFT code, with the learned potential PET-MAD choosing the steps (88 atoms): 991 s on 16 vCPUs (AMD EPYC).", "search for the lowest product with the learned potential PET-MAD and D3(BJ) (88 atoms): 340 s on 16 vCPUs (AMD EPYC).", "rev-vdW-DF2 single point in our DFT code, with a search for lower electronic states, 2 runs (72 to 88 atoms): 94 to 166 s each on 16 vCPUs (AMD EPYC, AMD EPYC 9755).", "RPBE single point in our DFT code, with a search for lower electronic states, 2 runs (72 to 88 atoms): 68 to 107 s each on 16 vCPUs (Intel Xeon, Intel Xeon 6975P-C).", "HSE06-D3(BJ) single point in our DFT code, with a search for lower electronic states, 2 runs (72 to 88 atoms): 21 to 24 s each on one H100.", "ωB97M-V single point in our DFT code, with a search for lower electronic states, 2 runs (72 to 88 atoms): 64 to 72 s each on one H100.", "rev-vdW-DF2 single point of a molecule in our DFT code, with a search for lower electronic states (16 atoms): 18 s on 8 vCPUs (AMD EPYC).", "RPBE single point of a molecule in our DFT code, with a search for lower electronic states (16 atoms): 15 s on 8 vCPUs (AMD EPYC).", "HSE06-D3(BJ) single point of a molecule in our DFT code, with a search for lower electronic states (16 atoms): 27 s on 8 vCPUs (AMD EPYC).", "ωB97M-V single point of a molecule in our DFT code, with a search for lower electronic states (16 atoms): 60 s on 8 vCPUs (AMD EPYC).", "rev-vdW-DF2 single points on 3 structures in our DFT code, with a search for lower electronic states (88 atoms): 258 s on 16 vCPUs (AMD EPYC).", "RPBE single points on 3 structures in our DFT code, with a search for lower electronic states (88 atoms): 284 s on 16 vCPUs (Intel Xeon).", "HSE06-D3(BJ) single points on 3 structures in our DFT code, with a search for lower electronic states (88 atoms): 74 s on one H100.", "ωB97M-V single points on 3 structures in our DFT code, with a search for lower electronic states (88 atoms): 218 s on one H100.", "r²SCAN+rVV10 force constants by finite differences in our DFT code, 4 runs (72 to 88 atoms): 959 to 1,772 s each on 16 vCPUs (AMD EPYC, Intel Xeon).", "r²SCAN+rVV10 force constants by finite differences in our DFT code (16 atoms): 74 s on 8 vCPUs (AMD EPYC)."]}